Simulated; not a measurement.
{"compound": "HgBr2", "formula": "Br2Hg", "g_per_mol": 360.4, "ligands_with_charges_guessed_from_their_bond_lengths": {"Br": "[Br-], bound by 1 Br"}, "crystal": "The start is a measured structure (Pakhomov et al., 1990, Zhurnal Neorganicheskoi Khimii 35 2476; COD 1536375). As it's used here, it's in Cmc2_1 and is made of molecules, with 2 Br2Hg in a primitive cell.", "method": "Plane-wave PAW DFT in VASP 6.6.1, at 520 eV, without spin–orbit coupling. rev-vdW-DF2 relaxed the crystal, with its cell and in its starting symmetry unless a mode at Γ proved clearly unstable, and the free molecule. r²SCAN-D4, r²SCAN+rVV10 and, in all but the dearest crystals, PBE0-D4 are single points on those structures. The compound is taken to stay this crystal and to evaporate whole: melting, other crystal forms, the loss of a ligand and decomposition weren't calculated, so a value doesn't show that it can be sublimed. Each molecule is in a cube that keeps it over 9 Å from its images, with a dipole correction. The crystal's k-mesh is 4×4×2 for its energies, in a primitive cell of 4.1×4.1×12.4 Å. PBE0's exact exchange is cut off at 7 Å in both phases. No larger or smaller molecule was tried in the vapour. Every method shares rev-vdW-DF2's harmonic vibrations. The crystal has no thermal expansion or disorder, which overstates the entropy of sublimation and the pressure. The gas is ideal, with one conformer and any mirror image. Above its melting point the real pressure is the liquid's, which is lower. The vibrations come from finite differences, of 0.015 Å in the gas and 0.015 Å in the crystal, in a cell of 48 atoms at one k-point, with Phonopy and no dipole–dipole correction. Imaginary modes count as real, and none as under 8 cm⁻¹.", "known_errors": ["In a check against measurements, rev-vdW-DF2 met our marks for enthalpies and temperatures, but missed our mark for changes between like compounds. They're mostly halides, carbonyls, cyclopentadienyls and β-diketonates, with no amide or alkoxide. Some vibrations, single points and gases' shapes were redone after its first scores.", "On 69 measured crystals the enthalpy's mean error was 13% in rev-vdW-DF2, 13% in r²SCAN-D4, 19% in r²SCAN+rVV10 and 11% in PBE0-D4, with biases of +8%, +3%, +17% and +3%. Part of that is the measurements', as two of one compound differ by 13% on average, in the 39 that have several. In rev-vdW-DF2 the change between 92 like pairs was off by 14 kJ/mol (81% of its mean size), with the right sign in 40 of the 53 changes of 10 kJ/mol or more.", "On 29, the kelvins at which a measured pressure is reached were off by 8%, 12%, 8% and 12%, in that order of methods, and the pressures by a mean 1.0, 1.6, 1.0 and 1.7 powers of ten. For the 16 metal-organics, hypothetical packings included, log10 of the calculated pressure over the measured one averaged +1.2, +1.9, +0.1 and +2.4, and 9 M(acac)3's entropies of sublimation were 12 to 20% too high, which r²SCAN+rVV10's high enthalpies offset.", "Hypothetical packings were off by 24% in 25 enthalpies and 15% in 6 temperatures, in rev-vdW-DF2. The worst temperature, ZrBr4's, was off by -44%.", "A second DFT program, our DFT code, repeated 44 early crystals' static energies on the same structures. It differed by a mean 1.5% in r²SCAN+rVV10, but was always lower in rev-vdW-DF2: by 4 to 7% for compounds with carbon, and by up to 18% for halides.", "In small crystals, 680 eV (six tested) or finer grids (five) moved the static energies by 0.6% at most. Another 3 Å on the least vacuum and the mesh's least repeat (eleven) moved them by up to 0.3%, or 2% in SbI3. A larger cell for the vibrations moved six crystals' entropies by up to 1.6%, and their lowest optical modes by up to 7%, but in 39 whose first cell had forces of over 0.04 eV/Å it moved the entropy by up to 6%, and in 17 of those a low mode by 10 to 58%. ", "For a random 30 early molecules of over 35 atoms, a longer search of the gas's shapes, from another seed, gained at most 0.6 kJ/mol (0.3% of the static energy). "], "spin": {"net_unpaired_electrons": "0", "about": "No other spin of the crystal's own molecule was calculated."}, "sublimation": [{"change": "HgBr2, crystal → HgBr2, gas", "static_energy_kJ_per_mol": {"rev-vdW-DF2": 83.1, "r²SCAN-D4": 81.5, "r²SCAN+rVV10": 92.8, "PBE0-D4": 87.4, "range": "11.3 kJ/mol, 13% of their mean size"}, "enthalpy_at_298_K_kJ_per_mol": {"rev-vdW-DF2": 79.5, "r²SCAN-D4": 77.9, "r²SCAN+rVV10": 89.2, "PBE0-D4": 83.8, "range": "11.3 kJ/mol, 14% of their mean size"}, "entropy_at_298_K_and_1_bar_J_per_mol_K": 151, "zero_point_change_kJ_per_mol": -0.9}], "vapour_pressure_over_the_crystal": {"°C": [25, 75, 125, 175], "log10_Pa": {"rev-vdW-DF2": [-1.0, 1.0, 2.4, 3.6], "r²SCAN-D4": [-0.7, 1.2, 2.7, 3.8], "r²SCAN+rVV10": [-2.7, -0.5, 1.2, 2.4], "PBE0-D4": [-1.8, 0.3, 1.9, 3.1], "range": [2.0, 1.7, 1.5, 1.4]}, "K_at_which_it_is_133_Pa_(1_Torr)": {"rev-vdW-DF2": 386, "r²SCAN-D4": 378, "r²SCAN+rVV10": 435, "PBE0-D4": 407, "range": "57 K, 14% of their mean size"}}, "parts_of_the_first_static_energy_kJ_per_mol": {"parting_the_rigid_molecules_in_rev-vdW-DF2": 97.2, "their_relaxing_in_the_gas_in_rev-vdW-DF2": -14.1, "the_D4_term_of_r²SCAN-D4": 26.6, "the_D4_term_of_PBE0-D4": 66.7}, "in_rev-vdW-DF2": {"mean_bonds_Å": {"measured": {"Hg–Br": 2.445}, "relaxed_crystal": {"Hg–Br": 2.539}, "gas": {"Hg–Br": 2.42}}, "crystal": {"density_g_per_cm3": 6.263, "short_contacts_between_molecules_Å": {"Br···Br": 3.66, "Hg···Br": 3.16}, "lowest_optical_modes_at_Γ_cm-1": "14 21 31 37 42 50 58 59 66 72 75 155", "space_group": "Cmc2_1", "hall_symbol": "C 2c -2", "cell_Å_and_degrees": [4.441, 6.915, 12.447, 90.0, 90.0, 90.0], "fractional_sites": "Hg 0.5000 0.3391 0.5041; Br 0.5000 0.0608 0.3709; Br 0.5000 0.6176 0.6369"}, "gas": {"HgBr2": {"search": "The learned potential OrbMol-v2 relaxed 8 shaken starts, with any groups turned, and no other isomer tried. DFT relaxed the shape that it has in the crystal's start, and the potential's lowest. They ended within 0.3 kJ/mol.", "ligand_atoms_at_bonding_distance": "Hg has 2 Br", "dipole_D": 0.0, "symmetry_within_0.3_Å": {"symmetry_number": 2}, "lowest_modes_cm-1": "64 64 205 275", "structure_Å": "Hg 0.000 0.000 0.000; Br -1.563 1.298 1.314; Br 1.563 -1.298 -1.314"}}}, "run_times": ["r²SCAN single point on a molecule, to choose its spin, in VASP (3 atoms): 40 s on 16 vCPUs (AMD EPYC).", "rev-vdW-DF2 relaxation of a crystal and its cell in VASP (6 atoms): 54 s on 16 vCPUs (AMD EPYC).", "rev-vdW-DF2 force constants of a crystal by finite differences in VASP (48 atoms): 440 s on 16 vCPUs (AMD EPYC).", "phonons and free energies from the force constants, in Phonopy (6 atoms): 3 s on 4 vCPUs (AMD EPYC).", "single points on a crystal, up to r²SCAN+rVV10, in VASP (6 atoms): 43 s on 16 vCPUs (AMD EPYC).", "single points on a crystal, up to PBE0, in VASP (6 atoms): 231 s on 16 vCPUs (AMD EPYC).", "rev-vdW-DF2 single point on a molecule in its crystal's shape, in VASP (3 atoms): 50 s on 16 vCPUs (AMD EPYC).", "a search of a molecule's shapes, with the learned potential OrbMol-v2 (3 atoms): 11 s on 8 vCPUs (AMD EPYC).", "rev-vdW-DF2 relaxation of a molecule in VASP, 2 runs (3 atoms): 150 to 190 s each on 16 vCPUs (AMD EPYC).", "rev-vdW-DF2 force constants of a molecule by finite differences in VASP (3 atoms): 353 s on 16 vCPUs (AMD EPYC).", "single points on a molecule, up to r²SCAN+rVV10, in VASP (3 atoms): 180 s on 16 vCPUs (AMD EPYC).", "single points on a molecule, up to PBE0, in VASP (3 atoms): 47 s on 16 vCPUs (AMD EPYC)."]}